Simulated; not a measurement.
{"formula": "Ba2PdH4", "space_group": "Pnma", "property": "effective masses", "method": {"name": "r²SCAN without spin–orbit coupling or phonons, as the bare bands' conductivity masses, averaged over each edge's carriers at 300 K", "program": "The DFT code and BoltzTraP2 26.3.1", "known_error": "In our tests against HSE06 with spin–orbit coupling, r²SCAN's mean masses were 8% off for the electrons of 12 semiconductors and 13% off for the holes of nine, which were mostly too light."}, "notes": ["A carrier's mass is the harmonic mean over directions.", "The distance to the next band is the least at one k-point, among the states within 0.1 eV of the edge.", "Coordinates of k are in the reciprocal axes of the conventional cell.", "The remaining notes are on the crystal's structure and ground state.", "The gap in r²SCAN is typically 20 to 30% too narrow, by our tests."], "structure": {"cell": {"a": 8.052, "b": 5.775, "c": 10.183}, "sites": [["Ba", "4c", 0.0131, 0.25, 0.1668], ["Ba", "4c", 0.3539, 0.25, 0.9034], ["Pd", "4c", 0.259, 0.25, 0.5804], ["H", "4c", 0.1715, 0.25, 0.4196], ["H", "4c", 0.4764, 0.25, 0.6112], ["H", "8d", 0.1787, 0.5048, 0.6561]], "relaxed_in": "r²SCAN", "starting_structure": "a calculated one from the Materials Project"}, "values": {"electron_mass_mₑ": 0.95, "electron_masses_by_direction_mₑ": {"along a": 0.73, "along c": 0.91, "along b": 1.4}, "electron_density_of_states_mass_mₑ": 2.0, "effective_density_of_conduction_states_at_300_K_per_cm3": 7.2e+19, "conduction_bottom_at": "zone-boundary point k = (0, 0.5, 0.5)", "distance_to_the_next_conduction_band_eV": 0.0, "hole_mass_mₑ": 1.6, "hole_masses_by_direction_mₑ": {"along a": 1.1, "along c": 1.7, "along b": 2.9}, "hole_density_of_states_mass_mₑ": 3.7, "effective_density_of_valence_states_at_300_K_per_cm3": 1.8e+20, "valence_top_at": "near k = (0, 0.13, 0.5)", "distance_to_the_next_valence_band_eV": 0.0}, "ground_state": {"method": "r²SCAN", "program": "dft", "energy_above_hull_meV_per_atom": 0, "magnetic_order": "none"}, "notes_on_the_results": {"notes": ["Two bands meet at the conduction bottom.", "Two bands meet at the valence top."]}, "run_times": {"this_property": ["r²SCAN single point with band energies, 6 runs (28 atoms, 24 k-points): from 15 s (bands at 30 k-points) to 46 s (bands at 320 k-points) on 16 vCPUs (AMD EPYC), summing to 2.9 min.", "r²SCAN single point with band energies (28 atoms, 24 k-points, bands at 1 k-point): 15 s on 4 vCPUs (AMD EPYC).", "BoltzTraP2, band interpolation and Boltzmann transport (28 atoms, 10 bands, 618 irreducible k-points): 11 s on 4 vCPUs (Intel Xeon).", "Together these used 49 vCPU-minutes."]}}